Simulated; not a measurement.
{"formula": "Ti2I5Br", "space_group": "Amm2", "property": "altermagnetism and spin splitting", "method": {"name": "r²SCAN+U+rVV10 (U = 1.4 eV on Ti)", "program": "dft", "known_error": "Its classing of a given order agreed with a second analysis for all 137 antiferromagnets in our tests, so it is as sure as the calculated order and structure."}, "notes": ["These values belong to the calculated collinear order, which may well not be the real one, and another order would have others.", "In the calculated order, spins are opposed in all of the Ti–Ti pairs at 3.20 Å and in none at 3.43 Å. The real crystal's pattern can be another.", "The values leave out spin–orbit coupling.", "The remaining notes are on the crystal's structure and ground state.", "In our tests on five chlorides and bromides, the gap in r²SCAN with a U was up to 1.5 eV too narrow.", "r²SCAN+U+rVV10 can choose the wrong magnetic order, or give one to a crystal that really has none.", "A U can give moments to a compound with one d electron that really has none, as it does the metal SrVO₃, and VO₂, whose ions really pair."], "values": {"is_altermagnet": false, "largest_spin_moment_within_a_sphere_μB": 0.86}, "structure": {"cell": {"a": 6.628, "b": 12.375, "c": 7.025}, "sites": [["Ti", "4c", 0.2586, 0, 0], ["I", "2a", 0, 0, 0.3177], ["I", "4d", 0, 0.1556, 0.833], ["I", "4e", 0.5, 0.1605, 0.1672], ["Br", "2b", 0.5, 0, 0.7091]], "relaxed_in": "r²SCAN+U+rVV10 (U = 1.4 eV on Ti)", "starting_structure": "a calculated one from the Open Quantum Materials Database"}, "ground_state": {"method": "r²SCAN+U+rVV10", "program": "dft", "energy_above_hull_meV_per_atom": 26, "magnetic_order": "antiferromagnetic"}, "notes_on_the_results": {"notes": ["It isn't an altermagnet, since a translation takes one spin's atoms to the other's, which makes the two spins' bands the same at every k-point. None of the orders that were searched is one."]}}